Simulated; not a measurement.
{"subject": "A step of wet etching: the Si–N bond of Si(NH₂)₂(OH)–NHSiH₃, attacked in water by HF₂⁻, with 4 further water molecules", "context": "The cluster is a free molecule that stands for one site of silicon nitride, with no lattice to hold it. The etchant is met in buffered and dilute HF. Clusters and etchants are crossed systematically, so this needn't be a workable etch, and one step's rate isn't a film's etch rate.", "cluster_smiles": "N[Si:1](N)(O)[NH:2][SiH3]", "etchant_smiles": "[F-:3].F", "numbered_atoms": "1 is the centre, 2 leaves it, and 3 or an atom like it attacks. Protons on N, O, S and halogens are free to move, so the names are of the starting forms.", "total_charge": -1, "method": {"search": "A learned potential (OrbMol-v2), with a correction for the solvent that we fitted to DFT, searched at random for the complexes, intermediates and saddles, with protons passing directly or by way of the other molecules. It kept only paths on which the named etchant breaks the named bond, though a water may bind the centre too, and which leave the cluster's other bonds whole. So an attack by another of the molecules, on another bond or on a capping group may be faster. Most of that search ran on a quicker network that we taught to copy the potential, which then refined the lowest. All structures are closed shells, so no path by way of radicals, or of the solid's own electrons and holes, was searched.", "structures_and_vibrations": "B3LYP-D4 in PySCF, in a C-PCM continuum of water with SMD's radii (but at least 2 Å for metals), then converged the lowest candidates, followed each saddle downhill to both its ends by relaxations in short steps, and gave the vibrations, by differences of its forces. Its basis is def2-SVP on H to F, and def2-TZVP on heavier atoms without the main groups' f functions, with diffuse functions on N, chalcogens and halogens. Every structure, vibration and energy here is from DFT or beyond. ", "energies": "Final energies are single points by PySCF, in the def2-TZVPD basis with density fitting, in SMD's continuum of water at 25 °C, with SMD18's radii for Br and I and at least 2 Å for each metal. Elements past Kr have def2's scalar-relativistic core potentials, and there is no other relativity, no spin–orbit coupling and no counterpoise correction. The second continuum is C-PCM, with 1.2 times the van der Waals radii (1.32 Å for H, and at least 2.4 Å for metals) and no surface tensions. The values in a vacuum are on the same structures. There most ions with two or more negative charges don't bind their last electrons, which only the basis holds in. CCSD(T) is a composite estimate of its basis limit in a vacuum, with ωB97M-V's solvation energy added: Hartree–Fock in quadruple zeta, MP2's correlation extrapolated from triple and quadruple zeta (both by PySCF), and Psi4's DLPNO-CCSD(T) less its local MP2 in triple zeta, with its normal cut-offs, but for a tight one on pairs and looser ones on triples. The bases are jun-cc-pV(n+d)Z for H, B to F and Al to Cl, cc-pwCVnZ for the d block, and aug-cc-pwCVnZ less its highest diffuse shell for the heavier p block, with core potentials from Cu on. The d block's outer cores and the heavier p block's d shells are correlated, and other cores are frozen. On 14 small reactions of ours, the local approximation was 0.014 eV (0.6% of their mean size) from canonical CCSD(T) on average, and at most 0.04 eV (3%), and bound every complex a little too weakly.", "charges_and_bond_orders": "Charges, Wiberg's bond orders (both in intrinsic atomic orbitals) and frontier levels are ωB97M-V's in SMD. Atoms are numbered by their lines in that point's own structure, and angles are in degrees.", "free_energies": "A free energy adds to each method's energy the zero-point and thermal terms of a rigid rotor and harmonic oscillator, with Grimme's free-rotor entropy for soft modes, at 1 mol/L. Each state is the lowest arrangement that was found for it, with no symmetry number or entropy of conformers, so values are for one bond. Changes of conformer and of hydrogen bonds, the moves of protons away from an intermediate's centre or within the reactants' and products' complexes, and a metal's uptake of water are all taken to be fast.", "barriers_and_rates": "The barrier is the largest rise in free energy along the path, from the separate reactants, their complex, or any intermediate that is reached before that rise's top. B3LYP-D4, with estimated thermal terms, judges which minima off the path are so reached. But where such a minimum seemed deep enough to raise the barrier, and its way in lay within about 30 kJ/mol of that top, ωB97M-V at 25 °C settles it for all methods. Every method's barrier is along the path that is lowest by ωB97M-V, which needn't be its own lowest. Rates are Eyring's, with no tunnelling or recrossing. The continuum is that of pure water at 25 °C at every temperature, which is a rough stand-in for a hot or concentrated bath, and its own entropy is counted in the energy. Bringing molecules together costs a gas's entropy here, so a barrier from the separate reactants probably grows too fast with temperature, by roughly 15 kJ/mol in 100 K, and these rates give no reliable activation energy."}, "known_errors": "These calculations missed their check against measurements, in every method. On 31 measured rates of molecules in water, ωB97M-V's barriers are 13 kJ/mol (17%) off on average, which is over a hundredfold in rate. It orders 49 of 53 clearly different pairs of molecules' rates rightly, but its differences are about as far off as the measured ones are large. Against 19 etch rates of Si, Ge and their compounds, each taken as one site's barrier, it's 27 kJ/mol (30%) off, and orders only 16 of 21 clear pairs rightly, so it doesn't predict selectivities. Its 22 activation energies are 30 kJ/mol (51%) too low on average. No molecule tested an oxidation, fluoride's attack on Si, or any bond of Si or Ge but Si–O, and nothing tested HfO₂, ZrO₂, a low-k film or any III–V compound but AlN. For Si–N bonds, ωB97M-V's barriers are 38 kJ/mol (40%) too low on average against six etch rates of silicon nitride, and they wrongly make it faster than silica in dilute HF. In our own tests, three new searches in place of the one, with an earlier and less thorough way of following them up, moved 102 barriers by 4 kJ/mol (6%) on average, 13 of them by over 10, and by at most 26. Converging and vibrating the structures again in a triple-zeta basis on every atom moved 21 smaller cases' barriers by 1.2 kJ/mol (1.4%) on average, and by at most 4. The forces leave out the grid's response. Adding it, on a finer grid, moved 34 structures' free energies by 0.3 kJ/mol on average (0.4% of a typical barrier), and by at most 3.", "separate_reactants": {"about": "The zero of every level is the cluster alone at 1 mol/L, and the etchant together with its waters at 1 mol/L, each in the continuum. The etchant's waters are arranged as in a further search, for forms with fewer hydrogen bonds, whose softer vibrations lower the free energy. ", "cluster": {"centre": "Si2", "centre's_charge": 1.8, "centre's_neighbours": [{"atoms": "Si2–N5", "group": "NH(Si), which leaves", "length_ang": 1.723, "bond_order": 0.75, "charge": -1.21, "hydrogen_bonds_accepted": 0}, {"atoms": "Si2–N1", "group": "NH₂", "length_ang": 1.705, "bond_order": 0.84, "charge": -1.05, "hydrogen_bonds_accepted": 0, "angle_from_the_leaving_atom": 107}, {"atoms": "Si2–N3", "group": "NH₂", "length_ang": 1.713, "bond_order": 0.81, "charge": -1.06, "hydrogen_bonds_accepted": 0, "angle_from_the_leaving_atom": 121}, {"atoms": "Si2–O4", "group": "OH", "length_ang": 1.667, "bond_order": 0.7, "charge": -0.92, "hydrogen_bonds_accepted": 0, "angle_from_the_leaving_atom": 100}], "highest_filled_eV": -9.376, "lowest_empty_eV": 0.776}, "etchant_with_its_waters": {"molecules": "HF₂⁻ + 4 H₂O", "highest_filled_eV": -11.241, "imaginary_modes_counted_as_real_per_cm": ["29i", "7i"]}}, "mechanism": "associative: the centre takes a new group, and the bond breaks afterwards", "lowest_path_found": [{"point": "the reactants' complex", "molecules": "Si₂H₁₀N₃O⁺ + 2 F⁻ + 4 H₂O", "free_energy_at_25_C_kJ_per_mol": {"ωB97M-V": 20.0, "PBE0-D3(BJ)": 7.2, "r²SCAN-D4": 3.5, "LC-ωPBE-D3(BJ)": 15.5, "ωB97M-V in C-PCM": 22.4}, "energy_without_thermal_terms_by_ωB97M-V_kJ_per_mol": -65.2, "centre": "Si2", "centre's_charge": 1.82, "centre's_neighbours": [{"atoms": "Si2–N5", "group": "NH(Si), which leaves", "length_ang": 1.703, "bond_order": 0.81, "charge": -1.2, "hydrogen_bonds_accepted": 0}, {"atoms": "Si2–N1", "group": "NH₃", "length_ang": 1.825, "bond_order": 0.56, "charge": -0.83, "hydrogen_bonds_accepted": 0, "angle_from_the_leaving_atom": 110}, {"atoms": "Si2–N3", "group": "NH₂", "length_ang": 1.697, "bond_order": 0.85, "charge": -1.05, "hydrogen_bonds_accepted": 0, "angle_from_the_leaving_atom": 108}, {"atoms": "Si2–O4", "group": "OH", "length_ang": 1.616, "bond_order": 0.83, "charge": -0.95, "hydrogen_bonds_accepted": 0, "angle_from_the_leaving_atom": 108}]}, {"point": "saddle 1", "what": "Between the two ends of its descents, Si2–F7 forms.", "unstable_mode_per_cm": "143i", "that_mode_mostly_changes": ["Si2–F7"], "free_energy_at_25_C_kJ_per_mol": {"ωB97M-V": 40.9, "PBE0-D3(BJ)": 38.1, "r²SCAN-D4": 29.9, "LC-ωPBE-D3(BJ)": 40.9, "ωB97M-V in C-PCM": 47.2}, "energy_without_thermal_terms_by_ωB97M-V_kJ_per_mol": -47.2, "centre": "Si2", "centre's_charge": 1.81, "centre's_neighbours": [{"atoms": "Si2–N5", "group": "NH(Si), which leaves", "length_ang": 1.704, "bond_order": 0.81, "charge": -1.18, "hydrogen_bonds_accepted": 0}, {"atoms": "Si2–N1", "group": "NH₃", "length_ang": 1.851, "bond_order": 0.53, "charge": -0.78, "hydrogen_bonds_accepted": 0, "angle_from_the_leaving_atom": 112}, {"atoms": "Si2–N3", "group": "NH₂", "length_ang": 1.719, "bond_order": 0.8, "charge": -1.01, "hydrogen_bonds_accepted": 1, "angle_from_the_leaving_atom": 126}, {"atoms": "Si2–O4", "group": "OH", "length_ang": 1.644, "bond_order": 0.76, "charge": -0.96, "hydrogen_bonds_accepted": 0, "angle_from_the_leaving_atom": 101}, {"atoms": "Si2–F7", "group": "F", "length_ang": 2.375, "bond_order": 0.15, "charge": -0.7, "hydrogen_bonds_accepted": 2, "angle_from_the_leaving_atom": 79}]}, {"point": "intermediate 1", "what": "an adduct", "molecules": "Si₂H₁₀N₃OF + F⁻ + 4 H₂O", "free_energy_at_25_C_kJ_per_mol": {"ωB97M-V": -25.7, "PBE0-D3(BJ)": -26.7, "r²SCAN-D4": -36.7, "LC-ωPBE-D3(BJ)": -23.5, "ωB97M-V in C-PCM": -19.2}, "energy_without_thermal_terms_by_ωB97M-V_kJ_per_mol": -120.6, "centre": "Si2", "centre's_charge": 1.81, "centre's_neighbours": [{"atoms": "Si2–N5", "group": "NH(Si), which leaves", "length_ang": 1.736, "bond_order": 0.75, "charge": -1.19, "hydrogen_bonds_accepted": 0}, {"atoms": "Si2–N1", "group": "NH₃", "length_ang": 1.97, "bond_order": 0.44, "charge": -0.78, "hydrogen_bonds_accepted": 0, "angle_from_the_leaving_atom": 91}, {"atoms": "Si2–N3", "group": "NH₂", "length_ang": 1.745, "bond_order": 0.75, "charge": -1.01, "hydrogen_bonds_accepted": 1, "angle_from_the_leaving_atom": 124}, {"atoms": "Si2–O4", "group": "OH", "length_ang": 1.693, "bond_order": 0.67, "charge": -0.89, "hydrogen_bonds_accepted": 1, "angle_from_the_leaving_atom": 118}, {"atoms": "Si2–F8", "group": "F", "length_ang": 1.728, "bond_order": 0.47, "charge": -0.64, "hydrogen_bonds_accepted": 0, "angle_from_the_leaving_atom": 91}], "imaginary_modes_counted_as_real_per_cm": ["64i"]}, {"point": "saddle 2", "what": "Between the two ends of its descents, H27 moves from O10 to N5.", "unstable_mode_per_cm": "311i", "that_mode_mostly_changes": ["O10–H27", "N5–H27"], "free_energy_at_25_C_kJ_per_mol": {"ωB97M-V": 46.8, "PBE0-D3(BJ)": 37.2, "r²SCAN-D4": 24.8, "LC-ωPBE-D3(BJ)": 42.7, "ωB97M-V in C-PCM": 53.1}, "energy_without_thermal_terms_by_ωB97M-V_kJ_per_mol": -48.0, "centre": "Si2", "centre's_charge": 1.82, "centre's_neighbours": [{"atoms": "Si2–N5", "group": "NH₂(Si), which leaves", "length_ang": 1.819, "bond_order": 0.58, "charge": -1.04, "hydrogen_bonds_accepted": 0}, {"atoms": "Si2–N1", "group": "NH₃", "length_ang": 1.976, "bond_order": 0.43, "charge": -0.78, "hydrogen_bonds_accepted": 0, "angle_from_the_leaving_atom": 88}, {"atoms": "Si2–N3", "group": "NH₂", "length_ang": 1.722, "bond_order": 0.82, "charge": -1.01, "hydrogen_bonds_accepted": 1, "angle_from_the_leaving_atom": 118}, {"atoms": "Si2–O4", "group": "OH", "length_ang": 1.671, "bond_order": 0.72, "charge": -0.91, "hydrogen_bonds_accepted": 0, "angle_from_the_leaving_atom": 113}, {"atoms": "Si2–F8", "group": "F", "length_ang": 1.705, "bond_order": 0.5, "charge": -0.65, "hydrogen_bonds_accepted": 0, "angle_from_the_leaving_atom": 91}], "other_changing_bonds": [{"atoms": "N5–H27", "length_ang": 1.164, "bond_order": 0.57}, {"atoms": "O10–H27", "length_ang": 1.393, "bond_order": 0.29}]}, {"point": "intermediate 2", "what": "an adduct", "molecules": "Si₂H₁₁N₃OF⁺ + F⁻ + OH⁻ + 3 H₂O", "free_energy_at_25_C_kJ_per_mol": {"ωB97M-V": 42.2, "PBE0-D3(BJ)": 35.3, "r²SCAN-D4": 24.8, "LC-ωPBE-D3(BJ)": 39.2, "ωB97M-V in C-PCM": 47.4}, "energy_without_thermal_terms_by_ωB97M-V_kJ_per_mol": -50.2, "centre": "Si2", "centre's_charge": 1.83, "centre's_neighbours": [{"atoms": "Si2–N5", "group": "NH₂(Si), which leaves", "length_ang": 1.969, "bond_order": 0.44, "charge": -0.97, "hydrogen_bonds_accepted": 0}, {"atoms": "Si2–N1", "group": "NH₃", "length_ang": 1.835, "bond_order": 0.56, "charge": -0.83, "hydrogen_bonds_accepted": 0, "angle_from_the_leaving_atom": 87}, {"atoms": "Si2–N3", "group": "NH₂", "length_ang": 1.701, "bond_order": 0.86, "charge": -1.03, "hydrogen_bonds_accepted": 0, "angle_from_the_leaving_atom": 91}, {"atoms": "Si2–O4", "group": "OH", "length_ang": 1.679, "bond_order": 0.69, "charge": -0.88, "hydrogen_bonds_accepted": 1, "angle_from_the_leaving_atom": 87}, {"atoms": "Si2–F8", "group": "F", "length_ang": 1.707, "bond_order": 0.5, "charge": -0.65, "hydrogen_bonds_accepted": 0, "angle_from_the_leaving_atom": 177}]}, {"point": "saddle 3", "what": "Between the two ends of its descents, H26 moves from N1 to O10.", "unstable_mode_per_cm": "526i", "that_mode_mostly_changes": ["O10–H26", "N1–H26"], "free_energy_at_25_C_kJ_per_mol": {"ωB97M-V": 37.6, "PBE0-D3(BJ)": 29.6, "r²SCAN-D4": 18.3, "LC-ωPBE-D3(BJ)": 34.1, "ωB97M-V in C-PCM": 41.7}, "energy_without_thermal_terms_by_ωB97M-V_kJ_per_mol": -49.5, "note": "By ωB97M-V, with the thermal terms, it lies under a neighbouring minimum, and so is no barrier from that side.", "centre": "Si2", "centre's_charge": 1.82, "centre's_neighbours": [{"atoms": "Si2–N5", "group": "NH₂(Si), which leaves", "length_ang": 1.977, "bond_order": 0.43, "charge": -0.97, "hydrogen_bonds_accepted": 0}, {"atoms": "Si2–N1", "group": "NH₃", "length_ang": 1.815, "bond_order": 0.59, "charge": -0.87, "hydrogen_bonds_accepted": 0, "angle_from_the_leaving_atom": 88}, {"atoms": "Si2–N3", "group": "NH₂", "length_ang": 1.704, "bond_order": 0.85, "charge": -1.04, "hydrogen_bonds_accepted": 0, "angle_from_the_leaving_atom": 90}, {"atoms": "Si2–O4", "group": "OH", "length_ang": 1.683, "bond_order": 0.68, "charge": -0.88, "hydrogen_bonds_accepted": 1, "angle_from_the_leaving_atom": 86}, {"atoms": "Si2–F8", "group": "F", "length_ang": 1.711, "bond_order": 0.5, "charge": -0.65, "hydrogen_bonds_accepted": 0, "angle_from_the_leaving_atom": 178}], "other_changing_bonds": [{"atoms": "N1–H26", "length_ang": 1.19, "bond_order": 0.54}, {"atoms": "O10–H26", "length_ang": 1.347, "bond_order": 0.33}]}, {"point": "intermediate 3", "what": "an adduct", "molecules": "Si₂H₁₀N₃OF + F⁻ + 4 H₂O", "free_energy_at_25_C_kJ_per_mol": {"ωB97M-V": 16.8, "PBE0-D3(BJ)": 14.6, "r²SCAN-D4": 5.2, "LC-ωPBE-D3(BJ)": 21.4, "ωB97M-V in C-PCM": 16.9}, "energy_without_thermal_terms_by_ωB97M-V_kJ_per_mol": -84.7, "centre": "Si2", "centre's_charge": 1.81, "centre's_neighbours": [{"atoms": "Si2–N5", "group": "NH₂(Si), which leaves", "length_ang": 2.098, "bond_order": 0.36, "charge": -0.96, "hydrogen_bonds_accepted": 0}, {"atoms": "Si2–N1", "group": "NH₂", "length_ang": 1.75, "bond_order": 0.74, "charge": -1.01, "hydrogen_bonds_accepted": 1, "angle_from_the_leaving_atom": 87}, {"atoms": "Si2–N3", "group": "NH₂", "length_ang": 1.725, "bond_order": 0.8, "charge": -1.04, "hydrogen_bonds_accepted": 0, "angle_from_the_leaving_atom": 88}, {"atoms": "Si2–O4", "group": "OH", "length_ang": 1.674, "bond_order": 0.7, "charge": -0.91, "hydrogen_bonds_accepted": 1, "angle_from_the_leaving_atom": 89}, {"atoms": "Si2–F7", "group": "F", "length_ang": 1.704, "bond_order": 0.49, "charge": -0.66, "hydrogen_bonds_accepted": 0, "angle_from_the_leaving_atom": 178}]}, {"point": "saddle 4", "what": "Between the two ends of its descents, Si2–N5 breaks.", "unstable_mode_per_cm": "122i", "that_mode_mostly_changes": ["Si2–N5"], "free_energy_at_25_C_kJ_per_mol": {"ωB97M-V": 16.7, "PBE0-D3(BJ)": 16.3, "r²SCAN-D4": 6.1, "LC-ωPBE-D3(BJ)": 25.1, "ωB97M-V in C-PCM": 15.6}, "energy_without_thermal_terms_by_ωB97M-V_kJ_per_mol": -78.7, "note": "By ωB97M-V, with the thermal terms, it lies under a neighbouring minimum, and so is no barrier from that side.", "centre": "Si2", "centre's_charge": 1.84, "centre's_neighbours": [{"atoms": "Si2–N5", "group": "NH₂(Si), which leaves", "length_ang": 2.474, "bond_order": 0.2, "charge": -0.99, "hydrogen_bonds_accepted": 0}, {"atoms": "Si2–N1", "group": "NH₂", "length_ang": 1.737, "bond_order": 0.75, "charge": -1.01, "hydrogen_bonds_accepted": 1, "angle_from_the_leaving_atom": 82}, {"atoms": "Si2–N3", "group": "NH₂", "length_ang": 1.711, "bond_order": 0.82, "charge": -1.05, "hydrogen_bonds_accepted": 0, "angle_from_the_leaving_atom": 83}, {"atoms": "Si2–O4", "group": "OH", "length_ang": 1.651, "bond_order": 0.73, "charge": -0.91, "hydrogen_bonds_accepted": 1, "angle_from_the_leaving_atom": 84}, {"atoms": "Si2–F7", "group": "F", "length_ang": 1.663, "bond_order": 0.55, "charge": -0.63, "hydrogen_bonds_accepted": 0, "angle_from_the_leaving_atom": 178}]}, {"point": "the products' complex", "molecules": "SiH₅N₂OF + SiH₅N + F⁻ + 4 H₂O", "free_energy_at_25_C_kJ_per_mol": {"ωB97M-V": -14.7, "PBE0-D3(BJ)": -20.1, "r²SCAN-D4": -28.4, "LC-ωPBE-D3(BJ)": -10.4, "ωB97M-V in C-PCM": -5.5}, "energy_without_thermal_terms_by_ωB97M-V_kJ_per_mol": -91.1, "centre": "Si2", "centre's_charge": 1.91, "centre's_neighbours": [{"atoms": "Si2–N5", "group": "NH₂(Si), which leaves", "length_ang": 3.638, "bond_order": 0, "charge": -1.0, "hydrogen_bonds_accepted": 1}, {"atoms": "Si2–N1", "group": "NH₂", "length_ang": 1.713, "bond_order": 0.78, "charge": -1.04, "hydrogen_bonds_accepted": 1}, {"atoms": "Si2–N3", "group": "NH₂", "length_ang": 1.712, "bond_order": 0.79, "charge": -1.04, "hydrogen_bonds_accepted": 1}, {"atoms": "Si2–O4", "group": "OH", "length_ang": 1.621, "bond_order": 0.8, "charge": -0.95, "hydrogen_bonds_accepted": 0}, {"atoms": "Si2–F8", "group": "F", "length_ang": 1.624, "bond_order": 0.61, "charge": -0.59, "hydrogen_bonds_accepted": 0}], "imaginary_modes_counted_as_real_per_cm": ["5i"]}], "another_path": {"mechanism": "associative: the centre takes a new group, and the bond breaks afterwards", "points": ["the reactants' complex", {"point": "saddle 5", "what": "Between the two ends of its descents, Si2–F8 forms.", "unstable_mode_per_cm": "131i", "that_mode_mostly_changes": ["Si2–F8"], "free_energy_at_25_C_kJ_per_mol": {"ωB97M-V": 59.2, "PBE0-D3(BJ)": 57.3, "r²SCAN-D4": 49.0, "LC-ωPBE-D3(BJ)": 59.2, "ωB97M-V in C-PCM": 67.9}, "energy_without_thermal_terms_by_ωB97M-V_kJ_per_mol": -27.5, "centre": "Si2", "centre's_charge": 1.79, "centre's_neighbours": [{"atoms": "Si2–N5", "group": "NH₂(Si), which leaves", "length_ang": 1.843, "bond_order": 0.54, "charge": -0.97, "hydrogen_bonds_accepted": 0}, {"atoms": "Si2–N1", "group": "NH₂", "length_ang": 1.695, "bond_order": 0.85, "charge": -1.03, "hydrogen_bonds_accepted": 0, "angle_from_the_leaving_atom": 109}, {"atoms": "Si2–N3", "group": "NH₂", "length_ang": 1.72, "bond_order": 0.8, "charge": -1.01, "hydrogen_bonds_accepted": 1, "angle_from_the_leaving_atom": 109}, {"atoms": "Si2–O4", "group": "OH", "length_ang": 1.652, "bond_order": 0.74, "charge": -0.95, "hydrogen_bonds_accepted": 0, "angle_from_the_leaving_atom": 101}, {"atoms": "Si2–F8", "group": "F", "length_ang": 2.425, "bond_order": 0.14, "charge": -0.7, "hydrogen_bonds_accepted": 2, "angle_from_the_leaving_atom": 75}]}, "intermediate 3", "saddle 4", "the products' complex"]}, "net_reaction": {"about": "That bond's reaction with the neutral reagent, between separate molecules in the continuum with no explicit water, each at 1 mol/L but for water, which is pure. Against eight measured equilibria, ωB97M-V's net reactions are 28 kJ/mol (109%) too favourable for the four in which HF replaces a borate's OH, and 6 (47%) off on average for the rest. Against the NBS tables (Wagman et al., J. Phys. Chem. Ref. Data 11, Suppl. 2, 1982), ωB97M-V in SMD hydrates a lone HF 14 kJ/mol (43%) too weakly, and a water 4 kJ/mol (16%) too strongly, which by itself makes the side with HF too high.", "smiles": "F + N[Si](N)(O)N[SiH3] >> N[SiH3] + N[Si](N)(O)F", "free_energy_at_25_C_kJ_per_mol": {"ωB97M-V": -82.7, "PBE0-D3(BJ)": -78.6, "r²SCAN-D4": -87.0, "LC-ωPBE-D3(BJ)": -78.6, "CCSD(T)": -80.7, "ωB97M-V in C-PCM": -83.0}, "energy_without_thermal_terms_by_ωB97M-V_kJ_per_mol": -74.8}, "other_saddles_or_held_points": {"about": "These are the structures' own B3LYP-D4 energies, with no thermal terms, above the reactants' complex. None is on the paths above.", "list": [{"between": ["the products' complex", "an adduct"], "is_a_saddle": true, "energy_kJ_per_mol": 24.1, "changing_bonds_ang": ["Si–N 2.43"]}, {"between": ["intermediate 2", "an adduct"], "is_a_saddle": true, "energy_kJ_per_mol": 41.4, "changing_bonds_ang": ["O–H 1.15", "O–H 1.28"]}, {"between": ["intermediate 1", "an adduct"], "is_a_saddle": true, "energy_kJ_per_mol": 51.9, "changing_bonds_ang": ["O–H 1.02", "N–H 1.20", "O–H 1.35", "O–H 1.58"]}]}, "starts_in_the_search": 10086, "series": ["Si–NHSiH₃, with NH₂ or OH on the centre, in which what changes is the number of OH groups on the centre", "Si(NH₂)₂(OH)–NHSiH₃ with each etchant"], "structures_ang": {"the separate cluster": ["N -0.468 0.579 2.081", "Si -0.015 0.574 0.437", "N 1.290 1.677 0.331", "O -1.118 1.071 -0.710", "N 0.180 -1.072 -0.034", "Si -0.251 -1.839 -1.521", "H -0.494 1.441 2.620", "H -1.112 -0.114 2.453", "H 1.650 1.953 -0.581", "H 2.042 1.643 1.017", "H -1.260 2.024 -0.802", "H 0.674 -1.667 0.631", "H -1.722 -1.955 -1.709", "H 0.326 -3.207 -1.509", "H 0.279 -1.109 -2.703"], "the reactants' complex": ["N 0.170 -0.358 -0.976", "Si 0.543 -1.288 0.549", "N 2.172 -0.893 0.815", "O -0.618 -0.889 1.599", "N 0.434 -2.963 0.260", "Si 1.616 -4.018 -0.450", "F 1.130 2.087 -1.005", "F -1.154 1.438 2.249", "O -2.662 -0.060 -1.284", "O -2.639 2.188 0.226", "O 1.169 2.574 1.605", "O -0.929 3.557 -1.473", "H -0.860 -0.296 -1.143", "H 0.580 -0.809 -1.802", "H 2.701 -1.378 1.537", "H 2.501 0.065 0.710", "H -0.828 0.078 1.867", "H -0.448 -3.404 0.522", "H 0.933 -5.282 -0.819", "H 2.732 -4.335 0.478", "H 2.205 -3.396 -1.663", "H 0.549 0.643 -0.972", "H -3.143 -0.752 -0.806", "H -2.725 0.748 -0.705", "H -2.082 1.937 1.011", "H -2.050 2.740 -0.342", "H 0.312 2.171 1.884", "H 1.200 2.409 0.630", "H -0.714 4.459 -1.194", "H -0.096 3.024 -1.309"], "saddle 1": ["N -0.660 0.803 -0.423", "Si 0.848 -0.030 0.254", "N 0.722 -1.724 -0.004", "O 1.966 0.493 -0.832", "N 1.404 0.718 1.680", "Si 2.751 1.791 1.847", "F -0.883 -0.634 1.763", "F 1.642 0.029 -3.279", "O -0.869 0.088 -3.185", "O -1.360 -2.322 -1.870", "O -2.882 -1.841 0.494", "O -1.875 1.443 2.986", "H -0.816 0.589 -1.435", "H -1.500 0.531 0.096", "H 0.322 -2.278 0.750", "H 1.565 -2.168 -0.368", "H 1.855 0.290 -1.821", "H 0.872 0.515 2.524", "H 2.611 3.016 1.017", "H 2.811 2.194 3.275", "H 4.045 1.157 1.484", "H -0.575 1.824 -0.350", "H -1.241 0.678 -3.855", "H 0.138 0.083 -3.320", "H -1.349 -1.532 -2.451", "H -0.588 -2.162 -1.271", "H -2.468 -2.018 -0.378", "H -2.153 -1.421 1.015", "H -1.520 0.632 2.531", "H -2.814 1.257 3.128"], "intermediate 1": ["N -0.681 -0.920 0.396", "Si 0.609 0.349 1.174", "N 1.770 -0.084 -0.054", "O -0.523 1.550 0.793", "N 0.489 -0.438 2.717", "Si 1.299 0.027 4.167", "F -1.477 -0.762 -2.289", "F 1.697 1.517 1.836", "O -3.555 -2.168 -1.607", "O 1.483 1.600 -2.324", "O -1.312 1.834 -1.877", "O 0.759 -0.815 -3.693", "H -0.881 -0.790 -0.617", "H -0.376 -1.893 0.503", "H 1.690 -0.986 -0.519", "H 2.747 0.086 0.181", "H 1.150 0.014 -3.346", "H -0.108 -1.259 2.806", "H 0.931 1.386 4.646", "H 0.895 -0.943 5.221", "H 2.782 -0.017 4.063", "H -1.587 -0.853 0.869", "H -4.269 -1.945 -2.222", "H -2.779 -1.619 -1.906", "H 0.527 1.826 -2.279", "H 1.616 1.052 -1.505", "H -1.444 0.876 -2.100", "H -0.246 2.431 1.083", "H -0.098 -0.867 -3.199", "H -1.107 1.808 -0.916"], "saddle 2": ["N 2.024 0.892 -0.191", "Si 0.441 0.952 -1.372", "N -0.118 2.349 -0.535", "O 1.531 0.872 -2.637", "N -0.035 -0.679 -0.721", "Si 0.389 -2.125 -1.676", "F -2.638 -0.843 0.001", "F -0.907 0.975 -2.416", "O -2.255 1.417 1.247", "O 0.801 -1.004 1.672", "O -0.288 0.899 3.216", "O -1.589 -2.309 1.952", "H -1.039 1.101 2.616", "H 2.497 1.798 -0.108", "H 0.488 2.895 0.072", "H -0.788 2.951 -1.009", "H 1.121 0.894 -3.514", "H -1.079 -0.700 -0.556", "H -0.113 -1.989 -3.059", "H -0.233 -3.289 -1.012", "H 1.863 -2.253 -1.670", "H 2.727 0.235 -0.541", "H -1.544 1.788 0.678", "H -2.467 0.549 0.804", "H 1.593 -1.555 1.753", "H 1.775 0.563 0.756", "H 0.383 -0.855 0.352", "H 0.202 0.187 2.722", "H -0.682 -1.906 1.937", "H -2.057 -1.810 1.237"], "intermediate 2": ["N -0.313 1.615 0.378", "Si 0.634 0.990 -1.064", "N 2.283 0.611 -0.892", "O -0.317 0.717 -2.421", "N 0.133 -0.827 -0.495", "Si 0.196 -2.132 -1.724", "F -2.355 -0.282 0.577", "F 0.986 2.592 -1.541", "O 1.809 -1.386 1.823", "O 0.809 0.848 2.625", "O -3.106 0.214 -1.887", "O -1.561 -0.329 3.130", "H -2.924 0.006 -0.934", "H -1.234 1.143 0.472", "H 2.654 -0.259 -0.527", "H 3.007 1.299 -1.076", "H -0.309 1.444 -3.062", "H -0.839 -0.780 -0.109", "H 1.327 -1.890 -2.640", "H -1.091 -2.168 -2.443", "H 0.406 -3.407 -0.999", "H -0.470 2.626 0.337", "H 1.408 -2.073 2.374", "H 1.478 -0.502 2.215", "H 1.258 1.460 3.224", "H 0.205 1.392 1.323", "H 0.723 -1.092 0.324", "H -2.209 0.389 -2.233", "H -0.679 0.127 3.036", "H -1.910 -0.347 2.207"], "saddle 3": ["N -0.295 1.603 0.388", "Si 0.633 0.995 -1.048", "N 2.284 0.601 -0.894", "O -0.307 0.723 -2.418", "N 0.132 -0.837 -0.497", "Si 0.187 -2.126 -1.740", "F -2.357 -0.387 0.582", "F 1.002 2.595 -1.529", "O 1.816 -1.388 1.850", "O 0.775 0.896 2.571", "O -3.092 0.251 -1.854", "O -1.594 -0.344 3.127", "H -2.912 -0.007 -0.912", "H -1.216 1.146 0.484", "H 2.652 -0.273 -0.533", "H 3.010 1.287 -1.072", "H -0.291 1.453 -3.055", "H -0.840 -0.795 -0.105", "H 1.316 -1.882 -2.659", "H -1.102 -2.151 -2.456", "H 0.394 -3.412 -1.033", "H -0.444 2.614 0.361", "H 1.402 -2.056 2.415", "H 1.483 -0.501 2.206", "H 1.238 1.596 3.052", "H 0.252 1.340 1.413", "H 0.723 -1.107 0.315", "H -2.193 0.422 -2.196", "H -0.730 0.132 3.041", "H -1.927 -0.388 2.196"], "intermediate 3": ["N 0.342 -0.208 2.105", "Si 1.052 -1.077 0.762", "N 0.982 -2.793 0.597", "O 1.662 -0.150 -0.492", "N -0.832 -0.982 -0.156", "Si -2.172 -2.025 0.393", "F 2.565 -1.115 1.546", "F -0.391 2.497 -2.257", "O -1.772 1.814 -0.132", "O 1.712 2.651 -0.663", "O 0.208 0.072 -2.803", "O 0.250 2.587 1.735", "H -0.653 -0.303 2.296", "H 0.847 -0.312 2.984", "H 0.434 -3.262 -0.117", "H 1.818 -3.329 0.816", "H 1.160 -0.120 -1.341", "H -1.132 0.015 -0.103", "H -1.939 -3.389 -0.123", "H -2.196 -2.008 1.871", "H -3.452 -1.497 -0.134", "H 0.763 0.049 -3.597", "H -1.299 2.097 -0.960", "H -1.199 2.155 0.588", "H 0.941 2.673 -1.291", "H 1.852 1.689 -0.527", "H -0.036 1.040 -2.669", "H -0.677 -1.127 -1.163", "H 0.814 2.749 0.945", "H 0.347 1.608 1.890"], "saddle 4": ["N 0.418 -0.245 2.106", "Si 1.236 -1.078 0.820", "N 1.069 -2.764 0.579", "O 1.671 -0.130 -0.459", "N -1.008 -0.992 -0.216", "Si -2.288 -2.025 0.392", "F 2.724 -1.104 1.563", "F -0.370 2.475 -2.272", "O -1.824 1.945 -0.142", "O 1.709 2.673 -0.660", "O 0.293 0.059 -2.775", "O 0.238 2.553 1.731", "H -0.580 -0.399 2.229", "H 0.871 -0.353 3.014", "H 0.436 -3.166 -0.104", "H 1.901 -3.340 0.689", "H 1.158 -0.149 -1.308", "H -1.250 0.010 -0.146", "H -1.968 -3.426 0.036", "H -2.344 -1.869 1.866", "H -3.621 -1.680 -0.168", "H 0.883 0.053 -3.542", "H -1.317 2.164 -0.968", "H -1.217 2.214 0.580", "H 0.943 2.682 -1.294", "H 1.864 1.714 -0.525", "H 0.020 1.020 -2.648", "H -0.810 -1.152 -1.209", "H 0.806 2.730 0.946", "H 0.355 1.578 1.886"], "the products' complex": ["N 0.535 2.077 0.637", "Si 1.442 1.806 -0.791", "N 0.524 2.003 -2.222", "O 2.160 0.353 -0.804", "N 0.467 -1.634 -0.121", "Si 0.040 -2.630 -1.489", "F -1.623 0.097 0.880", "F 2.651 2.888 -0.723", "O -1.985 0.538 -1.724", "O 1.885 0.986 2.862", "O -3.299 -1.931 0.914", "O -0.519 -0.487 3.241", "H -2.665 -1.167 0.895", "H -0.307 1.493 0.747", "H 0.930 1.678 -3.100", "H 0.055 2.897 -2.374", "H 1.580 -0.445 -0.557", "H -0.293 -1.039 0.245", "H 1.066 -3.694 -1.604", "H 0.046 -1.801 -2.717", "H -1.302 -3.262 -1.364", "H 0.312 3.045 0.872", "H -1.144 0.985 -1.964", "H -1.894 0.377 -0.754", "H 2.590 0.422 2.509", "H 1.479 1.413 2.059", "H 0.864 -2.148 0.669", "H -2.992 -2.520 0.209", "H 0.347 -0.031 3.189", "H -0.951 -0.270 2.380"], "saddle 5": ["N -2.390 0.605 0.667", "Si -0.834 -0.037 0.865", "N -0.397 -1.699 0.943", "O -0.404 0.582 2.336", "N 0.336 0.843 -0.256", "Si 0.023 2.605 -0.536", "F 2.842 0.506 0.520", "F -1.361 -0.825 -1.367", "O 0.766 -1.979 -2.472", "O 2.285 -2.026 -0.043", "O 2.209 0.271 2.999", "O -2.801 0.617 -2.965", "H -2.891 0.979 1.468", "H -2.999 0.319 -0.092", "H 0.276 0.352 -1.159", "H -0.831 -2.317 0.262", "H 0.526 0.433 2.646", "H 1.346 0.717 0.075", "H -1.115 2.723 -1.463", "H -0.249 3.230 0.771", "H 1.259 3.148 -1.139", "H -0.434 -2.111 1.876", "H 1.377 -2.005 -1.704", "H -0.063 -1.590 -2.098", "H 1.389 -1.992 0.374", "H 2.624 -1.109 0.118", "H 2.424 -0.634 3.272", "H 2.539 0.348 2.055", "H -2.251 0.045 -2.359", "H -3.201 0.001 -3.594"]}, "run_times": ["search by a learned potential (OrbMol-v2) plus a model of solvation (30 atoms): 1,341 s on 32 vCPUs (Intel Xeon).", "convergence of saddles, with the descents to their ends, by B3LYP-D4 in C-PCM water, in PySCF, 8 runs (30 atoms): 474 to 793 s each on 8 vCPUs (AMD EPYC, Intel Xeon).", "relaxation of the lowest candidates by B3LYP-D4 in C-PCM water, in PySCF, 5 runs (30 atoms): 384 to 441 s each on 8 vCPUs (AMD EPYC, Intel Xeon).", "vibrations by B3LYP-D4 in C-PCM water, in PySCF, 10 runs (30 atoms): 528 to 834 s each on 32 vCPUs (AMD EPYC, Intel Xeon).", "def2-TZVPD single points in PySCF, in four functionals in SMD water, and in ωB97M-V also in C-PCM and a vacuum, 11 runs (30 atoms): 428 to 675 s each on 8 vCPUs (AMD EPYC, Intel Xeon).", "search by a learned potential (OrbMol-v2) plus a model of solvation, 2 runs (15 atoms): 139 to 422 s each on 16 vCPUs (AMD EPYC).", "relaxation of the lowest candidates by B3LYP-D4 in C-PCM water, in PySCF, 5 runs (2 to 15 atoms): 12 to 186 s each on 4 vCPUs (AMD EPYC, Intel Xeon).", "vibrations by B3LYP-D4 in C-PCM water, in PySCF (15 atoms): 123 s on 16 vCPUs (AMD EPYC).", "vibrations by B3LYP-D4 in C-PCM water, in PySCF, 4 runs (2 to 15 atoms): 7 to 337 s each on 4 vCPUs (AMD EPYC).", "search by a learned potential (OrbMol-v2) plus a model of solvation, 3 runs (2 to 10 atoms): 11 to 41 s each on 4 vCPUs (AMD EPYC).", "def2-TZVPD single points in PySCF, in four functionals in SMD water, and in ωB97M-V also in C-PCM and a vacuum, 5 runs (2 to 15 atoms): 11 to 156 s each on 4 vCPUs (AMD EPYC)."]}